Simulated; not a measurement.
{"formula": "NaCaSiO3(OH)", "space_group": "P2_1", "property": "orbital make-up of the electronic states", "method": {"name": "r²SCAN, with Löwdin's projections of the states", "program": "our DFT code", "known_error": "In our tests on 61 crystals, our DFT code and VASP agreed within 0.05 eV on a centre and 1 point on a share nine times in ten, but another choice of orbitals often changes a share by 10 to 60% of itself, and typically moves a centre by 0.1 eV, or by 0.3 for an early metal's d and 0.7 for a metal's p."}, "notes": ["Our DFT code projects the states on free atoms' orbitals, made orthogonal by Löwdin's method, and our own script averages over energy, so counts and shares are approximate.", "A shell's centre is the mean energy of the middle 80% of its filled states, over all its element's atoms, and its marks are the means around their 10% and 90% points. Its count includes its share of the bonds, so a formally empty shell has one too.", "What a shell has below the lowest energy that is counted, as in the 2s bands of N, O and F, is left out, so its count can be short.", "Energies are from the valence-band top, and states are counted down to −12 eV. A shell may have gaps between its marks, so its centre is a mean and needn't be a level. Weight in a distant band can pull a mark far out, and the centre too.", "The shares of the highest filled and the lowest empty state are means over any states that are degenerate with them. Those within 0.3 eV can differ, since a flatter band nearby can outweigh that state.", "The empty d shell of Ca is projected on for the shares, and not for the counts.", "The d shell of Ca is wide enough to take in part of the neighbours' states, so its weight in the filled states can be too high.", "The remaining notes are on the crystal's structure and ground state.", "The gap in r²SCAN is typically 20 to 30% too narrow, by our tests."], "caution": "Some of these results are doubtful; see the notes after them.", "structure": {"cell": {"a": 5.4, "b": 7.033, "c": 5.453, "beta": 116.46}, "sites": [["Na", "2a", 0.1376, 0, 0.2572], ["Ca", "2a", 0.504, 0.2516, -0.007], ["H", "2a", 0.4603, 0.268, 0.4639], ["Si", "2a", 0.1566, 0.5116, 0.3737], ["O", "2a", 0.1755, 0.0024, 0.802], ["O", "2a", 0.2651, 0.5047, 0.7032], ["O", "2a", 0.2885, 0.6928, 0.2884], ["O", "2a", 0.2888, 0.315, 0.2948]], "relaxed_in": "r²SCAN", "starting_structure": "a measured one from the Crystallography Open Database"}, "values": {"filled_shells": {"H 1s": {"electrons_per_atom": 0.4, "centre_eV": -6.5, "lower_mark_eV": -7.1, "upper_mark_eV": -3.9}, "Si 3p": {"electrons_per_atom": 0.9, "centre_eV": -3.37, "lower_mark_eV": -5.7, "upper_mark_eV": -1.7}, "O 2p": {"electrons_per_atom": 5.2, "centre_eV": -2.02, "lower_mark_eV": -5.1, "upper_mark_eV": -0.3}}, "shares_within_0.3_eV_of_the_valence_band_top_percent": {"O 2p": 97, "Ca 3d": 2, "the rest": 2}, "shares_within_0.3_eV_of_the_conduction_band_bottom_percent": {"Ca 3d": 3, "O 2p": 3, "H 1s": 2, "the rest": 92}, "shares_of_the_highest_filled_state_percent": {"O 2p": 98, "the rest": 1}, "shares_of_the_lowest_empty_state_percent": {"Ca 3d": 3, "H 1s": 2, "O 2p": 1, "the rest": 94}}, "ground_state": {"method": "r²SCAN", "program": "our DFT code", "energy_above_hull_meV_per_atom": 0, "magnetic_order": "none"}, "notes_on_the_results": {"notes": ["The rest of the states lies in shells that aren't named, such as most elements' outer s, or in no orbital, as between the atoms. At the conduction-band bottom it is so large that the named shells are a poor description. Most metals' empty p shells aren't projected on, so their neighbours' counts and shares take in part of that weight."]}, "run_times": {"this_property": ["Our DFT code, r²SCAN single point with density of states, 2 runs (16 atoms, 100 k-points, 1,152-point k-mesh for the density of states): 40 to 42 s each on 16 vCPUs (AMD EPYC).", "Of these, the runs added for the analysis of the shells (methods run: r²SCAN) used 11 vCPU-minutes.", "Of these, the runs added for the analysis of the band edges (methods run: r²SCAN) used 11 vCPU-minutes.", "A calculation may also rest on runs that weren't added for it."]}}